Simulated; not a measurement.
{"formula": "BaCu2AlS4", "space_group": "I222", "property": "band gap", "method": {"name": "HSE06, without phonons or spin–orbit coupling", "program": "dft", "known_error": "We have no test on such magnets, and in our tests on 44 magnetic insulators of 3d metals HSE06 missed the measured gap by 0.7 eV on average."}, "notes": ["Whether the gap is direct is judged in the zone of the magnetic cell, which is twice as large as the crystal's primitive cell and folds its bands."], "caution": "The crystal's structure or ground state is in some doubt; see the notes after the results.", "structure": {"cell": {"a": 6.259, "b": 7.127, "c": 7.968}, "sites": [["Ba", "2a", 0, 0, 0], ["Cu", "4j", 0, 0.5, 0.1593], ["Al", "2c", 0, 0, 0.5], ["S", "8k", 0.2149, 0.1784, 0.3382]], "relaxed_in": "r²SCAN", "starting_structure": "a calculated one from the Alexandria database"}, "values": {"band_gap_eV": 0.82, "gap_type": "indirect", "least_direct_gap_eV": 0.89, "sizes_of_the_largest_moments_within_atomic_spheres_μB": {"Cu": 0.28}}, "ground_state": {"method": "r²SCAN", "program": "dft", "energy_above_hull_meV_per_atom": 78, "band_gap_eV": 0.0, "magnetic_order": "antiferromagnetic", "kind_of_order_is_decided_in_this_method": false}, "notes_on_the_results": {"notes": ["The structure was relaxed as a metal's, since r²SCAN leaves it no gap.", "The remaining notes are on the crystal's structure and ground state.", "The magnetic order is undecided, since the lowest states are too close to rank with confidence. DFT often gives a metal weak moments that the real one lacks, so this one's may not be real.", "The ground state's bands, in r²SCAN, touch or overlap only slightly, and that functional can close a real gap."]}, "run_times": {"this_property": ["HSE06 single point with band energies, 2 runs (16 atoms, 54 k-points, spin-polarised): 86 s (bands at 10 k-points) and 88 s (bands at 4 k-points) on 16 vCPUs (AMD EPYC).", "PBEsol+U single point (16 atoms, 8 k-points, spin-polarised): 10 s on 4 vCPUs (AMD EPYC).", "HSE06 single point (16 atoms, 54 k-points, spin-polarised): 53 s on 16 vCPUs (AMD EPYC).", "Together these used 61 vCPU-minutes."]}}